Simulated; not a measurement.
{"material": "amorphous B₂Ca₂O₅ on monolayer WSe₂", "family": "amorphous insulators on monolayer channels", "design": {"channel": "WSe2", "host": "B", "guest": "Ca", "share": 0.5, "nitrogen": 0}, "what": "one periodic stack of amorphous B₂Ca₂O₅ and monolayer WSe₂, with two interfaces", "formula": "Ca32W12B32H8O84Se24", "method": "A stack is periodic, with one perfect trigonal prismatic sheet of 12 formula units between the two faces of a film of the insulator. The film was melted and quenched alone by the learned potential PET-MAD, with every mass set to 25 u, and four hydrogens on each face, which extra anions balance (two H₂O in an oxide). Restraints kept it within 21 Å, the anions apart, and each hydrogen on an anion near its face. That potential, with D3's dispersion, laid the sheet on the film and set the stack's height. Then r²SCAN+rVV10 relaxed its atoms for up to about eight steps at Γ, and r²SCAN at one other k-point lined up the sheet and the film's middle by the potentials at their atoms. The insulator's edges are medians over 6 cells of the glass alone, which PET-MAD quenched and r²SCAN relaxed. They are from PBE0 with 1/ε∞ of exact exchange, in one snapshot of PET-MAD's zero-point and 300 K vibrations. The sheet is cut from the 2H crystal, as r²SCAN+rVV10 relaxes that. Its edges are the free sheet's in HSE06, each moved as spin–orbit coupling moves r²SCAN's. The code is our DFT code, but for the crystal, the spin–orbit shifts and the glass's ε∞, which are VASP's.", "check_against_measurements": {"summary": "This method failed its check, against 20 barriers for holes by photoemission on MoS₂ and WS₂ of one or more layers. A change of insulator was 1.31 eV off (root mean square), where 0.5 was allowed and predicting no change gives 1.28. The values were 1.0 eV off, and the worst, one each of TiO₂ and ZnO, 2.5 eV. Three changes of channel on silica were 0.95 eV off, against 0.57. Six conduction edges by internal photoemission were from 0.4 eV too low to 1.4 eV too high. These figures are from before hydrogen was tethered to the anions in the melt. The channel's gap, which the barrier for electrons subtracts, is unchecked, as are the density, the permittivity and the bonds.", "properties": {}}, "caveats": ["The barriers rest on the dipoles of the film's faces, which the potential and the assumed amount of hydrogen set, and the standard errors leave that out. The potential feels no long-range field, and nothing keeps a film unpolarised. So a stack's barriers are for the film's middle, between faces whose own can differ by 2 eV. An insulator that is grown on a sheet may meet it quite differently, and its screening of the sheet's gap isn't included.", "A stack has a gap if r²SCAN gives it over 0.3 eV at its one k-point. The others are averaged in, and the mean is unsound if they are the majority.", "By our own rule, a cell is partly crystallised if its cations' strongest Bragg peak is over half a perfect crystal's. Glassy ones have 0.15 to 0.4 of it, and some lie between.", "The hybrid's gaps of these glasses can miss those of real films by about 2 eV either way. Silica's is 9.9 eV against a measured 8.9 (Afanas'ev and Stesmans, 2000).", "The quick quench leaves defects in some films, such as molecules of water, or silicon with under four anions."], "this_stack": {"electron_barrier_ev": 2.423, "hole_barrier_ev": 3.06, "r2scan_gap_at_one_k_point_ev": 2.285}, "mean_of_all_stacks": {"electron_barrier_ev": 2.714, "hole_barrier_ev": 2.768, "percent_with_a_gap": 100.0}, "partly_crystallised": false, "strongest_bragg_peak_of_the_cations": 0.128, "closest_pair_across_without_hydrogen": {"atoms": "Se–B", "angstrom": 3.09}, "hydrogens_on_no_anion": 0, "oxygens_with_two_or_more_hydrogens": 1, "quench_ps": 15.0, "structure_from_learned_potential": {"lattice_angstrom": [[11.424, 0.0, 0.0], [-5.712, 9.894, 0.0], [0.0, 0.0, 26.565]], "sites_fractional": [["W", 0.1752, 0.6681, 0.06], ["Se", 0.8427, 0.3349, 0.9964], ["Se", 0.8455, 0.3364, 0.1203], ["W", 0.3417, 0.0015, 0.0603], ["Se", 0.0097, 0.6694, 0.997], ["Se", 0.0083, 0.6678, 0.1227], ["W", 0.1749, 0.1673, 0.0601], ["Se", 0.8423, 0.8348, 0.9976], ["Se", 0.8418, 0.8353, 0.1225], ["W", 0.3422, 0.5021, 0.06], ["Se", 0.0099, 0.1677, 0.9965], ["Se", 0.009, 0.1693, 0.1221], ["W", 0.5092, 0.8348, 0.06], ["Se", 0.1773, 0.503, 0.9968], ["Se", 0.175, 0.5012, 0.1224], ["W", 0.5085, 0.3338, 0.06], ["Se", 0.1754, 0.0012, 0.9974], ["Se", 0.1751, 0.0013, 0.123], ["W", 0.675, 0.6683, 0.0599], ["Se", 0.342, 0.3338, 0.9983], ["Se", 0.3422, 0.3352, 0.1225], ["W", 0.8429, 0.0023, 0.0597], ["Se", 0.5086, 0.6681, 0.9972], ["Se", 0.5086, 0.6681, 0.1227], ["W", 0.676, 0.1681, 0.0594], ["Se", 0.3425, 0.8352, 0.9978], ["Se", 0.3421, 0.8345, 0.1228], ["W", 0.8433, 0.5026, 0.0592], ["Se", 0.5082, 0.1673, 0.9973], ["Se", 0.5095, 0.1679, 0.1225], ["W", 0.009, 0.8349, 0.0602], ["Se", 0.6747, 0.5012, 0.9971], ["Se", 0.6757, 0.5006, 0.1218], ["W", 0.0108, 0.3354, 0.0587], ["Se", 0.6757, 0.0008, 0.9968], ["Se", 0.6766, 0.0028, 0.1222], ["O", 0.6861, 0.7113, 0.7245], ["O", 0.634, 0.0112, 0.613], ["Ca", 0.4473, 0.6186, 0.5878], ["B", 0.0962, 0.1117, 0.2735], ["Ca", 0.1288, 0.4103, 0.8058], ["O", 0.7107, 0.2716, 0.2203], ["B", 0.5663, 0.633, 0.3029], ["B", 0.7923, 0.4803, 0.6473], ["B", 0.8215, 0.2363, 0.7979], ["B", 0.1942, 0.7006, 0.7163], ["B", 0.2551, 0.6653, 0.6353], ["O", 0.472, 0.7572, 0.5171], ["O", 0.9578, 0.5956, 0.3185], ["B", 0.1209, 0.3781, 0.5529], ["O", 0.1155, 0.5157, 0.3038], ["O", 0.9519, 0.0096, 0.6755], ["O", 0.192, 0.1072, 0.5813], ["O", 0.4405, 0.553, 0.2852], ["O", 0.0657, 0.4376, 0.5863], ["Ca", 0.7533, 0.4103, 0.7677], ["O", 0.822, 0.1469, 0.8335], ["B", 0.3844, 0.2814, 0.4289], ["O", 0.2622, 0.967, 0.6243], ["Ca", 0.9241, 0.3063, 0.3253], ["O", 0.8287, 0.4136, 0.6807], ["O", 0.9254, 0.0219, 0.4213], ["O", 0.1831, 0.7457, 0.2874], ["Ca", 0.9853, 0.7028, 0.3993], ["Ca", 0.6375, 0.3177, 0.4028], ["B", 0.1749, 0.8463, 0.4724], ["O", 0.2252, 0.8564, 0.5199], ["O", 0.4915, 0.6209, 0.8577], ["Ca", 0.4406, 0.9394, 0.5629], ["O", 0.7403, 0.5527, 0.398], ["O", 0.8603, 0.6128, 0.6338], ["O", 0.5095, 0.4759, 0.6432], ["O", 0.8991, 0.6738, 0.4924], ["Ca", 0.6903, 0.8563, 0.389], ["O", 0.6371, 0.0851, 0.5146], ["O", 0.8249, 0.3257, 0.5716], ["O", 0.6616, 0.396, 0.6221], ["O", 0.9174, 0.3678, 0.7953], ["B", 0.9642, 0.9793, 0.727], ["O", 0.6108, 0.9611, 0.4377], ["O", 0.403, 0.2599, 0.3799], ["O", 0.2655, 0.5927, 0.8561], ["O", 0.4196, 0.7254, 0.3789], ["B", 0.401, 0.6439, 0.4187], ["O", 0.2573, 0.4363, 0.5494], ["O", 0.9105, 0.1979, 0.6603], ["Ca", 0.0545, 0.4249, 0.6851], ["Ca", 0.2385, 0.0028, 0.711], ["O", 0.6151, 0.9357, 0.6968], ["Ca", 0.9244, 0.8866, 0.4922], ["B", 0.3559, 0.5579, 0.8708], ["O", 0.8769, 0.1961, 0.2414], ["O", 0.9799, 0.8971, 0.58], ["Ca", 0.8904, 0.8338, 0.81], ["O", 0.9909, 0.1072, 0.5983], ["B", 0.2707, 0.3235, 0.7187], ["O", 0.9589, 0.2423, 0.3994], ["O", 0.111, 0.9116, 0.4535], ["Ca", 0.1336, 0.3353, 0.4469], ["Ca", 0.0825, 0.7589, 0.5932], ["Ca", 0.6211, 0.2743, 0.5324], ["Ca", 0.4794, 0.7016, 0.7159], ["O", 0.404, 0.4528, 0.7216], ["O", 0.3165, 0.603, 0.6561], ["O", 0.0323, 0.2823, 0.5211], ["O", 0.3107, 0.4404, 0.8988], ["B", 0.8807, 0.5491, 0.5022], ["O", 0.5639, 0.9453, 0.2487], ["Ca", 0.4015, 0.9063, 0.4062], ["O", 0.7154, 0.2853, 0.3299], ["B", 0.2322, 0.8616, 0.3192], ["B", 0.5814, 0.4476, 0.607], ["B", 0.6232, 0.913, 0.6466], ["O", 0.1503, 0.6683, 0.6636], ["O", 0.9874, 0.9925, 0.2601], ["Ca", 0.5459, 0.1202, 0.287], ["B", 0.2097, 0.022, 0.8414], ["B", 0.9519, 0.1122, 0.6487], ["O", 0.4933, 0.779, 0.7969], ["O", 0.5583, 0.4667, 0.5588], ["O", 0.7864, 0.6177, 0.7803], ["O", 0.1296, 0.1701, 0.3197], ["O", 0.7757, 0.4364, 0.4833], ["Ca", 0.1401, 0.0595, 0.389], ["Ca", 0.6575, 0.5632, 0.4772], ["O", 0.697, 0.8161, 0.8351], ["O", 0.079, 0.2147, 0.8464], ["O", 0.5267, 0.6705, 0.4429], ["B", 0.568, 0.7515, 0.4888], ["Ca", 0.2345, 0.6496, 0.5062], ["O", 0.822, 0.056, 0.3474], ["O", 0.6972, 0.7859, 0.5011], ["B", 0.2918, 0.0683, 0.592], ["Ca", 0.3534, 0.3318, 0.3038], ["O", 0.6241, 0.7693, 0.3058], ["B", 0.7963, 0.2346, 0.2265], ["Ca", 0.3384, 0.2907, 0.53], ["O", 0.4956, 0.2832, 0.2622], ["O", 0.2523, 0.939, 0.8304], ["Ca", 0.2906, 0.771, 0.8106], ["B", 0.6012, 0.0572, 0.4646], ["B", 0.0793, 0.6092, 0.3038], ["Ca", 0.8111, 0.7807, 0.6507], ["O", 0.8367, 0.7628, 0.3572], ["B", 0.9024, 0.1069, 0.3901], ["O", 0.6188, 0.7953, 0.6308], ["O", 0.9804, 0.5433, 0.5343], ["B", 0.703, 0.6118, 0.7439], ["O", 0.1977, 0.1893, 0.2371], ["O", 0.3687, 0.9341, 0.3248], ["Ca", 0.3877, 0.7239, 0.2944], ["Ca", 0.8195, 0.1298, 0.5576], ["O", 0.4896, 0.3474, 0.4627], ["O", 0.2771, 0.2138, 0.7061], ["O", 0.5337, 0.1176, 0.4438], ["B", 0.1338, 0.1396, 0.8471], ["O", 0.1536, 0.597, 0.749], ["Ca", 0.7275, 0.4466, 0.2766], ["O", 0.2827, 0.7213, 0.589], ["B", 0.5098, 0.4618, 0.6955], ["O", 0.8202, 0.6393, 0.2306], ["O", 0.1418, 0.8875, 0.3421], ["B", 0.7386, 0.6309, 0.3604], ["O", 0.1653, 0.3408, 0.73], ["O", 0.5605, 0.3609, 0.8256], ["O", 0.018, 0.8972, 0.7308], ["O", 0.2813, 0.8302, 0.7277], ["O", 0.6246, 0.4798, 0.7194], ["O", 0.1898, 0.7579, 0.4398], ["O", 0.6341, 0.5671, 0.3241], ["O", 0.0757, 0.9946, 0.8554], ["Ca", 0.7078, 0.1736, 0.6779], ["O", 0.7128, 0.1842, 0.765], ["O", 0.9075, 0.0108, 0.7639], ["Ca", 0.7, 0.971, 0.7777], ["O", 0.2546, 0.2323, 0.4481], ["O", 0.2694, 0.1655, 0.8377], ["O", 0.4109, 0.1437, 0.5674], ["B", 0.0537, 0.0304, 0.5884], ["O", 0.2839, 0.5511, 0.4392], ["Ca", 0.7774, 0.968, 0.2704], ["B", 0.9475, 0.4274, 0.5642], ["B", 0.5631, 0.741, 0.8303], ["Ca", 0.9657, 0.7925, 0.2826], ["H", 0.475, 0.2754, 0.2268], ["H", 0.5522, 0.9439, 0.2128], ["H", 0.7852, 0.6501, 0.1993], ["H", 0.1798, 0.1469, 0.2045], ["H", 0.914, 0.166, 0.8434], ["H", 0.5621, 0.4454, 0.8309], ["H", 0.3803, 0.4171, 0.9025], ["H", 0.465, 0.2918, 0.8274]]}, "structure_after_r2scan": {"lattice_angstrom": [[11.424, 0.0, 0.0], [-5.712, 9.894, 0.0], [0.0, 0.0, 26.565]], "sites_fractional": [["W", 0.2124, 0.6285, 0.0529], ["Se", 0.8797, 0.2954, 0.9896], ["Se", 0.8807, 0.2958, 0.1148], ["W", 0.3794, 0.9622, 0.0525], ["Se", 0.0465, 0.6288, 0.9897], ["Se", 0.0456, 0.6289, 0.1158], ["W", 0.2126, 0.1287, 0.0525], ["Se", 0.8795, 0.7957, 0.9896], ["Se", 0.8804, 0.7968, 0.1152], ["W", 0.3796, 0.4627, 0.0531], ["Se", 0.0464, 0.1289, 0.9893], ["Se", 0.0462, 0.1289, 0.1153], ["W", 0.5465, 0.7955, 0.0528], ["Se", 0.2132, 0.4626, 0.9899], ["Se", 0.2125, 0.462, 0.1159], ["W", 0.5464, 0.2956, 0.0527], ["Se", 0.213, 0.9622, 0.9895], ["Se", 0.2129, 0.9622, 0.1155], ["W", 0.7129, 0.629, 0.0528], ["Se", 0.3798, 0.2964, 0.9898], ["Se", 0.3795, 0.2953, 0.1155], ["W", 0.8796, 0.9627, 0.0524], ["Se", 0.5466, 0.6288, 0.9902], ["Se", 0.5465, 0.6293, 0.116], ["W", 0.7127, 0.1285, 0.0526], ["Se", 0.3795, 0.795, 0.9899], ["Se", 0.3795, 0.7956, 0.1156], ["W", 0.8795, 0.4625, 0.0526], ["Se", 0.5463, 0.1289, 0.9897], ["Se", 0.5456, 0.1282, 0.1154], ["W", 0.0465, 0.7956, 0.0525], ["Se", 0.7127, 0.4625, 0.9897], ["Se", 0.7129, 0.4625, 0.1155], ["W", 0.047, 0.2956, 0.0524], ["Se", 0.7122, 0.9617, 0.9894], ["Se", 0.7132, 0.9623, 0.1157], ["O", 0.6965, 0.7416, 0.7336], ["O", 0.6351, 0.0151, 0.6094], ["Ca", 0.4402, 0.623, 0.5913], ["B", 0.0734, 0.122, 0.2808], ["Ca", 0.1489, 0.437, 0.8171], ["O", 0.7067, 0.2928, 0.2147], ["B", 0.5521, 0.6345, 0.3051], ["B", 0.7928, 0.4986, 0.6479], ["B", 0.8397, 0.2606, 0.7898], ["B", 0.2091, 0.7213, 0.7189], ["B", 0.2507, 0.6703, 0.6393], ["O", 0.4568, 0.7523, 0.5188], ["O", 0.9272, 0.5991, 0.3185], ["B", 0.1129, 0.382, 0.5559], ["O", 0.0517, 0.484, 0.3011], ["O", 0.9707, 0.0296, 0.6765], ["O", 0.1791, 0.1134, 0.5861], ["O", 0.4269, 0.5575, 0.2863], ["O", 0.0553, 0.4379, 0.589], ["Ca", 0.7675, 0.4327, 0.7634], ["O", 0.8312, 0.1769, 0.8293], ["B", 0.3632, 0.2782, 0.4312], ["O", 0.2509, 0.9715, 0.6276], ["Ca", 0.8804, 0.2864, 0.328], ["O", 0.8332, 0.4332, 0.68], ["O", 0.9101, 0.0286, 0.426], ["O", 0.1646, 0.7236, 0.2964], ["Ca", 0.9664, 0.6936, 0.402], ["Ca", 0.607, 0.3045, 0.4023], ["B", 0.1581, 0.8399, 0.4749], ["O", 0.2094, 0.8523, 0.5223], ["O", 0.4982, 0.722, 0.8826], ["Ca", 0.4263, 0.9407, 0.5649], ["O", 0.7203, 0.5379, 0.4003], ["O", 0.857, 0.6313, 0.6354], ["O", 0.5086, 0.4869, 0.6461], ["O", 0.8834, 0.668, 0.4949], ["Ca", 0.6746, 0.8514, 0.3926], ["O", 0.613, 0.0878, 0.5129], ["O", 0.8129, 0.3124, 0.5767], ["O", 0.6633, 0.412, 0.6221], ["O", 0.9432, 0.3887, 0.7832], ["B", 0.9762, 0.9997, 0.7287], ["O", 0.5861, 0.952, 0.4395], ["O", 0.3797, 0.2571, 0.3816], ["O", 0.2602, 0.642, 0.8641], ["O", 0.3956, 0.7146, 0.3786], ["B", 0.3787, 0.6354, 0.419], ["O", 0.2495, 0.4396, 0.5548], ["O", 0.9256, 0.2165, 0.6676], ["Ca", 0.059, 0.4363, 0.7], ["Ca", 0.2468, 0.0218, 0.7173], ["O", 0.622, 0.9539, 0.6951], ["Ca", 0.9085, 0.879, 0.4948], ["B", 0.3643, 0.625, 0.8753], ["O", 0.8459, 0.1905, 0.2427], ["O", 0.9694, 0.9018, 0.5809], ["Ca", 0.891, 0.8579, 0.8126], ["O", 0.9718, 0.1088, 0.5986], ["B", 0.2894, 0.3481, 0.7277], ["O", 0.9138, 0.2376, 0.4061], ["O", 0.0939, 0.9049, 0.4553], ["Ca", 0.1075, 0.3252, 0.4438], ["Ca", 0.0759, 0.7631, 0.5975], ["Ca", 0.6107, 0.2772, 0.54], ["Ca", 0.4807, 0.7232, 0.721], ["O", 0.4223, 0.4803, 0.7276], ["O", 0.3183, 0.6148, 0.6607], ["O", 0.0276, 0.2909, 0.5214], ["O", 0.3353, 0.4897, 0.8761], ["B", 0.8628, 0.5433, 0.5069], ["O", 0.5412, 0.9433, 0.2468], ["Ca", 0.3776, 0.8954, 0.4045], ["O", 0.6778, 0.2741, 0.3268], ["B", 0.2072, 0.8493, 0.3203], ["B", 0.5765, 0.4579, 0.6087], ["B", 0.6253, 0.9224, 0.6455], ["O", 0.149, 0.6753, 0.6689], ["O", 0.9665, 0.0008, 0.2678], ["Ca", 0.5124, 0.117, 0.2815], ["B", 0.2206, 0.0659, 0.8329], ["B", 0.9563, 0.127, 0.6508], ["O", 0.5031, 0.8137, 0.801], ["O", 0.5446, 0.4684, 0.5607], ["O", 0.7842, 0.6324, 0.7882], ["O", 0.1117, 0.1766, 0.3275], ["O", 0.7573, 0.4306, 0.4882], ["Ca", 0.1247, 0.0543, 0.3919], ["Ca", 0.6407, 0.5571, 0.4786], ["O", 0.7085, 0.8591, 0.8407], ["O", 0.0753, 0.2357, 0.8588], ["O", 0.5053, 0.6642, 0.4433], ["B", 0.5494, 0.7461, 0.4887], ["Ca", 0.2195, 0.6432, 0.5095], ["O", 0.8002, 0.0511, 0.3512], ["O", 0.6812, 0.7835, 0.4988], ["B", 0.2787, 0.0731, 0.5958], ["Ca", 0.3357, 0.337, 0.307], ["O", 0.6129, 0.7714, 0.3081], ["B", 0.7805, 0.2436, 0.2251], ["Ca", 0.3224, 0.292, 0.5321], ["O", 0.4714, 0.2872, 0.2598], ["O", 0.2698, 0.9964, 0.8115], ["Ca", 0.3026, 0.8143, 0.8109], ["B", 0.5733, 0.0505, 0.4636], ["B", 0.0411, 0.5934, 0.3052], ["Ca", 0.8129, 0.798, 0.6556], ["O", 0.8123, 0.756, 0.3665], ["B", 0.8752, 0.1058, 0.3951], ["O", 0.6181, 0.8011, 0.6331], ["O", 0.9588, 0.5369, 0.5404], ["B", 0.7103, 0.6374, 0.75], ["O", 0.1674, 0.2062, 0.2432], ["O", 0.345, 0.9304, 0.3226], ["Ca", 0.3821, 0.7331, 0.293], ["Ca", 0.8055, 0.1225, 0.5471], ["O", 0.4706, 0.3443, 0.464], ["O", 0.2975, 0.2396, 0.7144], ["O", 0.5011, 0.102, 0.4402], ["B", 0.1365, 0.1674, 0.852], ["O", 0.1789, 0.6275, 0.7551], ["Ca", 0.7055, 0.448, 0.2752], ["O", 0.2735, 0.722, 0.5922], ["B", 0.5218, 0.4862, 0.6983], ["O", 0.7817, 0.6488, 0.2338], ["O", 0.1175, 0.8786, 0.3422], ["B", 0.7165, 0.6219, 0.3657], ["O", 0.1858, 0.3648, 0.7422], ["O", 0.5662, 0.3561, 0.8184], ["O", 0.022, 0.9114, 0.7348], ["O", 0.3002, 0.8528, 0.7254], ["O", 0.6441, 0.5152, 0.7187], ["O", 0.1711, 0.7497, 0.4427], ["O", 0.6142, 0.565, 0.3283], ["O", 0.0881, 0.0224, 0.8531], ["Ca", 0.7215, 0.1942, 0.67], ["O", 0.7288, 0.2097, 0.7583], ["O", 0.9204, 0.037, 0.7642], ["Ca", 0.711, 0.9966, 0.7746], ["O", 0.2341, 0.2278, 0.451], ["O", 0.2736, 0.2068, 0.8379], ["O", 0.3972, 0.1472, 0.5704], ["B", 0.0398, 0.035, 0.5904], ["O", 0.2623, 0.5426, 0.4405], ["Ca", 0.7542, 0.9701, 0.2718], ["B", 0.9334, 0.4207, 0.5691], ["B", 0.5741, 0.7995, 0.8414], ["Ca", 0.9279, 0.7938, 0.2883], ["H", 0.4452, 0.2883, 0.2254], ["H", 0.5333, 0.9384, 0.2106], ["H", 0.7595, 0.6558, 0.1995], ["H", 0.1392, 0.1714, 0.2096], ["H", 0.918, 0.1918, 0.8438], ["H", 0.5755, 0.4436, 0.8252], ["H", 0.412, 0.4778, 0.882], ["H", 0.4689, 0.2934, 0.8195]]}, "definitions": "The barrier for holes is the channel's valence edge less the insulator's, and that for electrons is the insulator's conduction edge less the channel's. By our own rule, the glass's valence edge passes over one filled level for every 20 anions, which in oxides usually puts it 0.2 to 0.7 eV under the highest, and with nitrogen can put it further. Its conduction edge passes over up to as many empty levels that are spread over fewer than ten atoms.", "run_times": ["r²SCAN and HSE06 on the channel in our DFT code, 2 runs (3 to 12 atoms): 24 to 45 s each on 16 vCPUs (AMD EPYC, Intel Xeon).", "melt, quench and vibrations of the glass with PET-MAD, 6 runs (126 atoms): 2,785 to 2,914 s each on 4 vCPUs (AMD EPYC).", "r²SCAN relaxation of the glass in our DFT code, 6 runs (126 atoms): 351 to 1,269 s each on 16 vCPUs (AMD EPYC).", "levels of the glass in our DFT code, once with HSE06 and twice with dielectric-dependent PBE0, 6 runs (126 atoms): 346 to 601 s each on 16 vCPUs (AMD EPYC, Intel Xeon).", "melt and quench of the film with PET-MAD, 16 runs (156 atoms): 1,121 to 3,226 s each on 4 vCPUs (AMD EPYC, Intel Xeon).", "relaxation of the sheet on the film with PET-MAD and D3, 16 runs (192 atoms): 488 to 885 s each on 4 vCPUs (AMD EPYC).", "r²SCAN+rVV10 relaxation of the stack in our DFT code, 16 runs (192 atoms): 88 to 141 s each on 16 vCPUs (AMD EPYC)."]}